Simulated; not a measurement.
{"formula": "FrK5Br6", "space_group": "C2/m", "property": "electric field gradients and quadrupole couplings", "method": {"name": "r²SCAN+rVV10", "program": "dft", "known_error": "In our tests on 74 crystals, 83 quadrupole couplings of various elements lay typically 10% from the measured ones, and within 25% four times in five, though small ones can be far off."}, "notes": ["The gradients are for atoms at rest. Vzz is the tensor's principal value of largest size. A coupling is the size of eQVzz/h, for the isotope's tabulated quadrupole moment Q (Stone, IAEA, INDC(NDS)-0833, 2021). A site's number counts its element's sites in the structure's order.", "We haven't compared a gradient at Fr with measurement, so the known error doesn't cover it.", "The values leave out spin–orbit coupling.", "The remaining notes are on the crystal's structure and ground state.", "Nearly all the compounds of Fr from which the hull is built are copies of like elements' compounds, so a missing competing phase is likelier than usual.", "The gap of a halide in r²SCAN+rVV10 is typically 25 to 35% too narrow, by our tests.", "With spin–orbit coupling a gap in r²SCAN+rVV10 is usually too narrow, so it needn't be nearer the real one than the gap without."], "caution": "Some of these results are doubtful; see the notes after them.", "values": {"sites": {"Fr": {"Vzz_1e21_V_per_m2": 2.4, "asymmetry": 0.15}, "K1": {"Vzz_1e21_V_per_m2": -1.24, "asymmetry": 0.87, "isotope": "39K", "quadrupole_coupling_size_MHz": 1.81, "highest_NQR_line_MHz": 1.01}, "K2": {"Vzz_1e21_V_per_m2": -0.47, "asymmetry": 0.19, "isotope": "39K", "quadrupole_coupling_size_MHz": 0.68, "highest_NQR_line_MHz": 0.342}, "K3": {"Vzz_1e21_V_per_m2": 0.82, "asymmetry": 0.26, "isotope": "39K", "quadrupole_coupling_size_MHz": 1.19, "highest_NQR_line_MHz": 0.604}, "Br1": {"Vzz_1e21_V_per_m2": -2.39, "asymmetry": 0.84, "Vzz_axis": "along its bonds to Fr and K", "isotope": "79Br", "quadrupole_coupling_size_MHz": 17.8, "highest_NQR_line_MHz": 9.9}, "Br2": {"Vzz_1e21_V_per_m2": -2.37, "asymmetry": 0.45, "Vzz_axis": "along its bonds to Fr and K", "isotope": "79Br", "quadrupole_coupling_size_MHz": 17.7, "highest_NQR_line_MHz": 9.14}}}, "structure": {"cell": {"a": 8.218, "b": 14.209, "c": 8.194, "beta": 109.66}, "sites": [["Fr", "2a", 0, 0, 0], ["K", "2d", 0, 0.5, 0.5], ["K", "4g", 0, 0.3321, 0], ["K", "4h", 0, 0.1615, 0.5], ["Br", "4i", 0.2671, 0, 0.739], ["Br", "8j", 0.2347, 0.3226, 0.7386]], "relaxed_in": "r²SCAN+rVV10", "starting_structure": "a guess, made by putting other elements into another crystal's structure, with its cell estimated from like compounds, by learned potentials and a fit to DFT's volumes"}, "ground_state": {"method": "r²SCAN+rVV10", "program": "dft", "energy_above_hull_meV_per_atom": 27, "magnetic_order": "none"}, "notes_on_the_results": {"notes": ["By Löwdin's projections, Br1's p orbital along the axis of Vzz holds 1.93 electrons, and the two across it 1.93 each on average; Br2's p orbital along the axis of Vzz holds 1.93 electrons, and the two across it 1.93 each on average. These counts move charge from anions to cations, so they compare only between sites with like neighbours, and to about 0.03 electron. In our tests an imbalance of under 0.2 electron followed the gradient poorly.", "Where the asymmetry is near 1, Vzz's sign and axis say little."]}, "run_times": {"this_property": ["r²SCAN+rVV10 single point with electric field gradients (12 atoms, 100 k-points): 14 s on 16 vCPUs (Intel Xeon).", "r²SCAN+rVV10 single point (12 atoms, 100 k-points): 18 s on 16 vCPUs (Intel Xeon).", "Together these used 8.5 vCPU-minutes."]}}